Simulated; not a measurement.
{"material": "amorphous Nd₂O₃ on monolayer MoTe₂", "family": "amorphous insulators on monolayer channels", "design": {"channel": "MoTe2", "host": "Nd", "guest": null, "share": 0.5, "nitrogen": 0}, "what": "one periodic stack of amorphous Nd₂O₃ and monolayer MoTe₂, with two interfaces", "formula": "Mo12Nd50H8O79Te24", "method": "A stack is periodic, with one perfect trigonal prismatic sheet of 12 formula units between the two faces of a film of the insulator. The film was melted and quenched alone by the learned potential PET-MAD, with every mass set to 25 u, and four hydrogens on each face, which extra anions balance (two H₂O in an oxide). Restraints kept it within 21 Å, the anions apart, and each hydrogen on an anion near its face. That potential, with D3's dispersion, laid the sheet on the film and set the stack's height. Then r²SCAN+rVV10 relaxed its atoms for up to about eight steps at Γ, and r²SCAN at one other k-point lined up the sheet and the film's middle by the potentials at their atoms. The insulator's edges are medians over 6 cells of the glass alone, which PET-MAD quenched and r²SCAN relaxed. They are from PBE0 with 1/ε∞ of exact exchange, in one snapshot of PET-MAD's zero-point and 300 K vibrations. The sheet is cut from the 2H crystal, as r²SCAN+rVV10 relaxes that. Its edges are the free sheet's in HSE06, each moved as spin–orbit coupling moves r²SCAN's. The code is our DFT code, but for the crystal, the spin–orbit shifts and the glass's ε∞, which are VASP's.", "check_against_measurements": {"summary": "This method failed its check, against 20 barriers for holes by photoemission on MoS₂ and WS₂ of one or more layers. A change of insulator was 1.31 eV off (root mean square), where 0.5 was allowed and predicting no change gives 1.28. The values were 1.0 eV off, and the worst, one each of TiO₂ and ZnO, 2.5 eV. Three changes of channel on silica were 0.95 eV off, against 0.57. Six conduction edges by internal photoemission were from 0.4 eV too low to 1.4 eV too high. These figures are from before hydrogen was tethered to the anions in the melt. The channel's gap, which the barrier for electrons subtracts, is unchecked, as are the density, the permittivity and the bonds.", "properties": {}}, "known_limit": "Where our DFT code holds a lanthanide's 4f shell in the core, it uses pslibrary's PAW files with an added f projector. That projector was set by agreement with VASP, so a repeat in VASP isn't wholly independent.", "caveats": ["The barriers rest on the dipoles of the film's faces, which the potential and the assumed amount of hydrogen set, and the standard errors leave that out. The potential feels no long-range field, and nothing keeps a film unpolarised. So a stack's barriers are for the film's middle, between faces whose own can differ by 2 eV. An insulator that is grown on a sheet may meet it quite differently, and its screening of the sheet's gap isn't included.", "A stack has a gap if r²SCAN gives it over 0.3 eV at its one k-point. The others are averaged in, and the mean is unsound if they are the majority.", "The learned potential treated Nd as La. DFT has Nd with its 4f shell in the core, so the edges leave out any 4f levels.", "By our own rule, a cell is partly crystallised if its cations' strongest Bragg peak is over half a perfect crystal's. Glassy ones have 0.15 to 0.4 of it, and some lie between.", "The hybrid's gaps of these glasses can miss those of real films by about 2 eV either way. Silica's is 9.9 eV against a measured 8.9 (Afanas'ev and Stesmans, 2000).", "The quick quench leaves defects in some films, such as molecules of water, or silicon with under four anions."], "this_stack": {"electron_barrier_ev": 2.618, "hole_barrier_ev": 0.961, "r2scan_gap_at_one_k_point_ev": 1.218}, "mean_of_all_stacks": {"electron_barrier_ev": 2.948, "hole_barrier_ev": 0.632, "percent_with_a_gap": 93.75}, "partly_crystallised": false, "strongest_bragg_peak_of_the_cations": 0.244, "closest_pair_across_without_hydrogen": {"atoms": "Te–O", "angstrom": 2.7}, "hydrogens_on_no_anion": 0, "quench_ps": 15.3, "structure_from_learned_potential": {"lattice_angstrom": [[12.271, 0.0, 0.0], [-6.135, 10.627, 0.0], [0.0, 0.0, 25.712]], "sites_fractional": [["Mo", 0.1654, 0.6826, 0.0482], ["Te", 0.8347, 0.351, 0.9837], ["Te", 0.8343, 0.3505, 0.1192], ["Mo", 0.335, 0.0208, 0.0476], ["Te", 0.0002, 0.6831, 0.9785], ["Te", 0.0029, 0.6854, 0.1204], ["Mo", 0.1675, 0.1848, 0.0503], ["Te", 0.8324, 0.8498, 0.9791], ["Te", 0.8321, 0.8531, 0.1159], ["Mo", 0.3345, 0.5177, 0.0499], ["Te", 0.0043, 0.1867, 0.9794], ["Te", 0.0001, 0.183, 0.12], ["Mo", 0.5047, 0.8525, 0.0479], ["Te", 0.1694, 0.517, 0.9791], ["Te", 0.17, 0.5211, 0.1199], ["Mo", 0.502, 0.3514, 0.0505], ["Te", 0.1621, 0.0153, 0.9809], ["Te", 0.166, 0.0142, 0.1176], ["Mo", 0.6654, 0.6831, 0.0492], ["Te", 0.3353, 0.3501, 0.9808], ["Te", 0.3344, 0.3511, 0.1203], ["Mo", 0.8333, 0.0216, 0.0477], ["Te", 0.4998, 0.6823, 0.9788], ["Te", 0.5007, 0.6857, 0.1193], ["Mo", 0.6636, 0.1791, 0.0502], ["Te", 0.3344, 0.8514, 0.9785], ["Te", 0.3353, 0.8535, 0.1145], ["Mo", 0.836, 0.5221, 0.0506], ["Te", 0.5029, 0.1872, 0.9789], ["Te", 0.4992, 0.1828, 0.1194], ["Mo", 0.9982, 0.8461, 0.0494], ["Te", 0.6672, 0.517, 0.9798], ["Te", 0.669, 0.5201, 0.12], ["Mo", 0.0059, 0.3525, 0.0506], ["Te", 0.6671, 0.019, 0.9772], ["Te", 0.6678, 0.0156, 0.1199], ["O", 0.2797, 0.3335, 0.6507], ["Nd", 0.0719, 0.3065, 0.4064], ["Nd", 0.8973, 0.5227, 0.6469], ["Nd", 0.9448, 0.3272, 0.5513], ["O", 0.7532, 0.9952, 0.2757], ["Nd", 0.6308, 0.989, 0.5566], ["O", 0.2304, 0.9707, 0.6989], ["O", 0.9557, 0.66, 0.7262], ["O", 0.7245, 0.986, 0.4675], ["O", 0.0068, 0.6835, 0.428], ["Nd", 0.5725, 0.2696, 0.3168], ["O", 0.9595, 0.9691, 0.4117], ["O", 0.8804, 0.1599, 0.3728], ["Nd", 0.5941, 0.6017, 0.8264], ["O", 0.2277, 0.3716, 0.7759], ["Nd", 0.59, 0.3118, 0.5381], ["O", 0.0898, 0.0282, 0.7935], ["O", 0.6032, 0.6561, 0.659], ["Nd", 0.8766, 0.2486, 0.8637], ["O", 0.3625, 0.7418, 0.3395], ["O", 0.9984, 0.1812, 0.706], ["O", 0.8601, 0.687, 0.6071], ["Nd", 0.7908, 0.6445, 0.2742], ["O", 0.3463, 0.841, 0.4537], ["Nd", 0.23, 0.2661, 0.2703], ["O", 0.5193, 0.2573, 0.6259], ["Nd", 0.2067, 0.1976, 0.5604], ["O", 0.2089, 0.8702, 0.3153], ["O", 0.6855, 0.4881, 0.3437], ["Nd", 0.5301, 0.8776, 0.2816], ["O", 0.8397, 0.6146, 0.849], ["Nd", 0.5815, 0.9584, 0.7949], ["Nd", 0.0016, 0.8398, 0.8425], ["O", 0.1052, 0.6913, 0.6364], ["O", 0.2344, 0.0049, 0.4144], ["O", 0.6027, 0.7237, 0.385], ["Nd", 0.8889, 0.0112, 0.7714], ["O", 0.2001, 0.2835, 0.4725], ["O", 0.8733, 0.8365, 0.3156], ["O", 0.7826, 0.4006, 0.7191], ["O", 0.7087, 0.977, 0.7222], ["Nd", 0.2596, 0.9529, 0.5034], ["O", 0.2638, 0.0731, 0.8698], ["O", 0.0004, 0.1627, 0.5534], ["O", 0.3374, 0.5896, 0.4348], ["O", 0.5044, 0.7273, 0.7867], ["Nd", 0.0428, 0.8519, 0.3714], ["O", 0.5487, 0.6713, 0.2747], ["O", 0.7659, 0.2907, 0.3407], ["Nd", 0.9041, 0.0485, 0.6332], ["O", 0.1422, 0.7985, 0.8092], ["O", 0.5103, 0.1801, 0.3951], ["Nd", 0.88, 0.4856, 0.3843], ["O", 0.3763, 0.2031, 0.2844], ["Nd", 0.1801, 0.1445, 0.7129], ["O", 0.4964, 0.7158, 0.5297], ["O", 0.1287, 0.7263, 0.5241], ["Nd", 0.3348, 0.2331, 0.4216], ["O", 0.3177, 0.793, 0.2353], ["O", 0.8262, 0.4368, 0.563], ["O", 0.3948, 0.8808, 0.7415], ["O", 0.047, 0.4503, 0.8577], ["O", 0.8162, 0.7969, 0.7952], ["Nd", 0.9067, 0.965, 0.4968], ["O", 0.3883, 0.502, 0.8622], ["Nd", 0.0767, 0.8723, 0.6225], ["O", 0.5272, 0.3869, 0.8435], ["O", 0.1164, 0.078, 0.6298], ["Nd", 0.7865, 0.9397, 0.3652], ["Nd", 0.3834, 0.9601, 0.3739], ["Nd", 0.359, 0.4932, 0.5082], ["O", 0.7767, 0.0396, 0.8382], ["Nd", 0.3086, 0.0039, 0.7895], ["O", 0.484, 0.8889, 0.625], ["Nd", 0.6655, 0.6896, 0.5717], ["Nd", 0.3896, 0.5641, 0.3483], ["Nd", 0.9076, 0.6336, 0.5154], ["O", 0.8877, 0.7721, 0.2122], ["O", 0.923, 0.9083, 0.6901], ["O", 0.1403, 0.0503, 0.2426], ["Nd", 0.2496, 0.5452, 0.8246], ["O", 0.0146, 0.4395, 0.2495], ["Nd", 0.273, 0.7145, 0.5876], ["Nd", 0.598, 0.314, 0.7755], ["O", 0.0228, 0.1787, 0.281], ["Nd", 0.795, 0.7037, 0.7121], ["O", 0.583, 0.1331, 0.731], ["O", 0.4704, 0.4462, 0.4432], ["Nd", 0.6649, 0.5827, 0.4214], ["O", 0.8792, 0.2809, 0.7804], ["O", 0.1805, 0.516, 0.532], ["O", 0.6095, 0.5144, 0.7469], ["O", 0.5897, 0.9686, 0.3748], ["O", 0.3741, 0.2151, 0.7595], ["O", 0.29, 0.9319, 0.5914], ["Nd", 0.518, 0.805, 0.4437], ["Nd", 0.9315, 0.9659, 0.2377], ["Nd", 0.1836, 0.7395, 0.7206], ["O", 0.1238, 0.5451, 0.7536], ["O", 0.7872, 0.7307, 0.4917], ["Nd", 0.1708, 0.6278, 0.4541], ["Nd", 0.7138, 0.1644, 0.4258], ["Nd", 0.3183, 0.2947, 0.8391], ["O", 0.928, 0.3417, 0.4567], ["O", 0.9586, 0.6424, 0.3168], ["O", 0.7469, 0.345, 0.8504], ["Nd", 0.4357, 0.0441, 0.6595], ["O", 0.0852, 0.9643, 0.5351], ["Nd", 0.5069, 0.7675, 0.6937], ["Nd", 0.4888, 0.4219, 0.6596], ["Nd", 0.79, 0.2138, 0.6997], ["O", 0.9808, 0.3872, 0.6422], ["Nd", 0.8663, 0.2184, 0.2852], ["O", 0.7522, 0.4727, 0.4606], ["O", 0.259, 0.3319, 0.3579], ["O", 0.5084, 0.0902, 0.8371], ["O", 0.4871, 0.044, 0.2858], ["O", 0.0904, 0.5034, 0.371], ["O", 0.3007, 0.6331, 0.6673], ["Nd", 0.1538, 0.6475, 0.2976], ["O", 0.7657, 0.9064, 0.5724], ["O", 0.2636, 0.4926, 0.2688], ["Nd", 0.1523, 0.4133, 0.6935], ["Nd", 0.9317, 0.5032, 0.7923], ["O", 0.5146, 0.4676, 0.5676], ["O", 0.7756, 0.1442, 0.6081], ["Nd", 0.296, 0.0017, 0.244], ["O", 0.3643, 0.1835, 0.5098], ["O", 0.6223, 0.1495, 0.5099], ["H", 0.3137, 0.7581, 0.2013], ["H", 0.001, 0.4462, 0.213], ["H", 0.18, 0.4625, 0.254], ["H", 0.5023, 0.6317, 0.2433], ["H", 0.8298, 0.5704, 0.8812], ["H", 0.7032, 0.3696, 0.8748], ["H", 0.3147, 0.0683, 0.8973], ["H", 0.5176, 0.1189, 0.8725]]}, "structure_after_r2scan": {"lattice_angstrom": [[12.271, 0.0, 0.0], [-6.135, 10.627, 0.0], [0.0, 0.0, 25.712]], "sites_fractional": [["Mo", 0.147, 0.7004, 0.0488], ["Te", 0.8299, 0.3848, 0.9864], ["Te", 0.8309, 0.3841, 0.1138], ["Mo", 0.3288, 0.0663, 0.0492], ["Te", 0.9959, 0.7183, 0.9776], ["Te", 0.9961, 0.7175, 0.1256], ["Mo", 0.1469, 0.2013, 0.0503], ["Te", 0.8292, 0.8813, 0.9867], ["Te", 0.8297, 0.8865, 0.1144], ["Mo", 0.3289, 0.5637, 0.0499], ["Te", 0.9971, 0.2169, 0.9765], ["Te", 0.9936, 0.2166, 0.1218], ["Mo", 0.5105, 0.8832, 0.0495], ["Te", 0.1645, 0.5504, 0.9756], ["Te", 0.1619, 0.5507, 0.1225], ["Mo", 0.51, 0.3837, 0.0508], ["Te", 0.1585, 0.0471, 0.9777], ["Te", 0.1631, 0.0506, 0.1233], ["Mo", 0.6474, 0.7025, 0.0515], ["Te", 0.3285, 0.3813, 0.9857], ["Te", 0.3276, 0.3825, 0.1149], ["Mo", 0.8281, 0.0651, 0.0485], ["Te", 0.4959, 0.7151, 0.9771], ["Te", 0.4941, 0.717, 0.1232], ["Mo", 0.6476, 0.2016, 0.0502], ["Te", 0.3289, 0.8836, 0.9848], ["Te", 0.3277, 0.8844, 0.112], ["Mo", 0.8303, 0.5678, 0.0514], ["Te", 0.4975, 0.2196, 0.9773], ["Te", 0.496, 0.2163, 0.1229], ["Mo", 0.0104, 0.8822, 0.0519], ["Te", 0.6623, 0.5511, 0.9784], ["Te", 0.6633, 0.5511, 0.1244], ["Mo", 0.0127, 0.3844, 0.0489], ["Te", 0.6605, 0.05, 0.9763], ["Te", 0.6627, 0.0493, 0.1224], ["O", 0.271, 0.3293, 0.6429], ["Nd", 0.0841, 0.3137, 0.417], ["Nd", 0.9049, 0.5161, 0.6448], ["Nd", 0.8909, 0.2841, 0.5525], ["O", 0.7652, 0.9849, 0.2832], ["Nd", 0.6318, 0.9667, 0.5548], ["O", 0.231, 0.9638, 0.6999], ["O", 0.9577, 0.6707, 0.7402], ["O", 0.73, 0.9733, 0.4653], ["O", 0.0157, 0.6798, 0.4283], ["Nd", 0.5776, 0.2621, 0.3216], ["O", 0.9591, 0.9454, 0.4153], ["O", 0.9085, 0.1565, 0.3743], ["Nd", 0.5819, 0.6005, 0.8102], ["O", 0.2232, 0.3515, 0.7694], ["Nd", 0.5854, 0.2986, 0.5426], ["O", 0.0796, 0.0136, 0.7889], ["O", 0.5964, 0.6482, 0.6527], ["Nd", 0.8432, 0.2251, 0.8593], ["O", 0.3727, 0.7361, 0.35], ["O", 0.9931, 0.1702, 0.7054], ["O", 0.8596, 0.6765, 0.6103], ["Nd", 0.818, 0.64, 0.2773], ["O", 0.359, 0.8468, 0.4607], ["Nd", 0.2267, 0.2441, 0.2787], ["O", 0.5178, 0.252, 0.6271], ["Nd", 0.1984, 0.1879, 0.5617], ["O", 0.2253, 0.8596, 0.3227], ["O", 0.7005, 0.4872, 0.3412], ["Nd", 0.5364, 0.8706, 0.2934], ["O", 0.8722, 0.6047, 0.8521], ["Nd", 0.5781, 0.9474, 0.7862], ["Nd", 0.9903, 0.8025, 0.8146], ["O", 0.1024, 0.688, 0.6418], ["O", 0.2368, 0.9998, 0.4169], ["O", 0.6124, 0.719, 0.3847], ["Nd", 0.8784, 0.9945, 0.7667], ["O", 0.2144, 0.2909, 0.4787], ["O", 0.8771, 0.8221, 0.3172], ["O", 0.7904, 0.4026, 0.7158], ["O", 0.7081, 0.9728, 0.7158], ["Nd", 0.2495, 0.944, 0.5056], ["O", 0.2979, 0.102, 0.8666], ["O", 0.9906, 0.1482, 0.5501], ["O", 0.343, 0.5861, 0.4346], ["O", 0.5034, 0.7248, 0.7755], ["Nd", 0.0537, 0.8461, 0.3716], ["O", 0.5279, 0.6669, 0.2786], ["O", 0.768, 0.278, 0.346], ["Nd", 0.9056, 0.0406, 0.6325], ["O", 0.1743, 0.8053, 0.8064], ["O", 0.5041, 0.18, 0.3983], ["Nd", 0.8911, 0.48, 0.3843], ["O", 0.3967, 0.2104, 0.2721], ["Nd", 0.1755, 0.1376, 0.7142], ["O", 0.5215, 0.7173, 0.5243], ["O", 0.1232, 0.7213, 0.527], ["Nd", 0.3368, 0.2262, 0.4275], ["O", 0.3338, 0.7949, 0.2404], ["O", 0.815, 0.4286, 0.5654], ["O", 0.399, 0.8807, 0.7309], ["O", 0.0301, 0.4153, 0.8597], ["O", 0.7901, 0.7716, 0.7859], ["Nd", 0.9061, 0.9514, 0.4991], ["O", 0.388, 0.4992, 0.8568], ["Nd", 0.079, 0.8687, 0.6247], ["O", 0.5455, 0.3959, 0.8351], ["O", 0.1119, 0.0698, 0.6323], ["Nd", 0.7939, 0.9279, 0.3706], ["Nd", 0.391, 0.9608, 0.3808], ["Nd", 0.3709, 0.4987, 0.507], ["O", 0.7676, 0.023, 0.8334], ["Nd", 0.3213, 0.006, 0.7877], ["O", 0.4781, 0.8788, 0.6182], ["Nd", 0.6721, 0.6813, 0.5685], ["Nd", 0.399, 0.548, 0.3549], ["Nd", 0.9066, 0.6204, 0.5138], ["O", 0.8784, 0.7612, 0.2046], ["O", 0.9145, 0.8952, 0.6882], ["O", 0.1358, 0.0233, 0.2668], ["Nd", 0.2213, 0.5021, 0.821], ["O", 0.0137, 0.431, 0.2631], ["Nd", 0.2664, 0.7125, 0.5891], ["Nd", 0.5976, 0.3169, 0.7627], ["O", 0.026, 0.1761, 0.2523], ["Nd", 0.788, 0.6898, 0.7024], ["O", 0.5824, 0.1298, 0.7299], ["O", 0.4724, 0.4487, 0.4307], ["Nd", 0.6746, 0.5766, 0.4196], ["O", 0.8738, 0.2664, 0.7779], ["O", 0.2152, 0.5448, 0.5302], ["O", 0.5965, 0.5014, 0.7337], ["O", 0.5989, 0.9648, 0.3773], ["O", 0.3745, 0.2117, 0.7555], ["O", 0.2849, 0.9264, 0.5922], ["Nd", 0.5196, 0.7959, 0.4406], ["Nd", 0.9332, 0.9544, 0.2442], ["Nd", 0.1894, 0.7301, 0.7232], ["O", 0.1146, 0.5279, 0.7516], ["O", 0.792, 0.7164, 0.4918], ["Nd", 0.1861, 0.638, 0.4567], ["Nd", 0.729, 0.1575, 0.4278], ["Nd", 0.3372, 0.2966, 0.8325], ["O", 0.9226, 0.3246, 0.4599], ["O", 0.9794, 0.6403, 0.3173], ["O", 0.7287, 0.3291, 0.8394], ["Nd", 0.4298, 0.0299, 0.6595], ["O", 0.0821, 0.9582, 0.5379], ["Nd", 0.5021, 0.7585, 0.6856], ["Nd", 0.4807, 0.4176, 0.6521], ["Nd", 0.7874, 0.2032, 0.698], ["O", 0.9702, 0.3691, 0.6392], ["Nd", 0.8794, 0.2064, 0.2931], ["O", 0.7647, 0.4685, 0.4558], ["O", 0.247, 0.3042, 0.3628], ["O", 0.5013, 0.0476, 0.8397], ["O", 0.4902, 0.0412, 0.2955], ["O", 0.0989, 0.5006, 0.3791], ["O", 0.2945, 0.6217, 0.6663], ["Nd", 0.1746, 0.6411, 0.3054], ["O", 0.7677, 0.8943, 0.5732], ["O", 0.2608, 0.4762, 0.2796], ["Nd", 0.1462, 0.4021, 0.6882], ["Nd", 0.9248, 0.4829, 0.7904], ["O", 0.5225, 0.46, 0.5615], ["O", 0.7664, 0.1206, 0.6106], ["Nd", 0.305, 0.9943, 0.2536], ["O", 0.3663, 0.1734, 0.5134], ["O", 0.6667, 0.1616, 0.5156], ["H", 0.3355, 0.7624, 0.2065], ["H", 0.0056, 0.4358, 0.2259], ["H", 0.1736, 0.4366, 0.2677], ["H", 0.4725, 0.6223, 0.2499], ["H", 0.8212, 0.547, 0.879], ["H", 0.678, 0.3556, 0.859], ["H", 0.3261, 0.0719, 0.8951], ["H", 0.5126, 0.1023, 0.8685]]}, "definitions": "The barrier for holes is the channel's valence edge less the insulator's, and that for electrons is the insulator's conduction edge less the channel's. By our own rule, the glass's valence edge passes over one filled level for every 20 anions, which in oxides usually puts it 0.2 to 0.7 eV under the highest, and with nitrogen can put it further. Its conduction edge passes over up to as many empty levels that are spread over fewer than ten atoms.", "run_times": ["r²SCAN and HSE06 on the channel in our DFT code, 2 runs (3 to 12 atoms): 17 to 235 s each on 16 vCPUs (AMD EPYC, Intel Xeon).", "melt, quench and vibrations of the glass with PET-MAD, 6 runs (95 atoms): 1,860 to 2,078 s each on 4 vCPUs (AMD EPYC).", "r²SCAN relaxation of the glass in our DFT code, 6 runs (95 atoms): 143 to 691 s each on 16 vCPUs (AMD EPYC, Intel Xeon).", "levels of the glass in our DFT code, once with HSE06 and twice with dielectric-dependent PBE0, 6 runs (95 atoms): 255 to 420 s each on 16 vCPUs (AMD EPYC, Intel Xeon).", "melt and quench of the film with PET-MAD, 16 runs (137 atoms): 1,646 to 2,741 s each on 4 vCPUs (AMD EPYC).", "relaxation of the sheet on the film with PET-MAD and D3, 16 runs (173 atoms): 263 to 683 s each on 4 vCPUs (AMD EPYC, Intel Xeon).", "r²SCAN+rVV10 relaxation of the stack in our DFT code, 16 runs (173 atoms): 135 to 342 s each on 16 vCPUs (AMD EPYC, Intel Xeon)."]}